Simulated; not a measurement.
{"formula": "CsYCuBr6", "space_group": "P1", "property": "relaxed structure and formation energy", "method": {"name": "r²SCAN+rVV10", "program": "dft"}, "notes": ["The hull is built from a list of measured and predicted phases of these elements, in the same method. Most of those were relaxed by a learned potential and then loosely by DFT, which in a few left the potential's cell as it was.", "In our tests the cohesive energies of 22 transition metals missed by 0.4 eV per atom on average, and a compound carries its elements' errors in proportion.", "A label such as Br1 counts that element's sites, in the structure's order.", "The formation energy is relative to bcc Cs, hcp Y (ferromagnetic in r²SCAN+rVV10, unlike the real metal; the moments lower that metal by about 40 meV per Y atom), fcc Cu and solid Br₂.", "Our list of phases has no other structure of this formula, so none was compared.", "Without a U, the gap in r²SCAN+rVV10 of a compound with moments on an open d shell can be several times too narrow.", "r²SCAN+rVV10 can choose the wrong magnetic order, or give one to a crystal that really has none."], "caution": "Some of these results are doubtful; see the notes after them.", "structure": {"cell": {"a": 6.667, "b": 6.612, "c": 7.084, "alpha": 93.57, "beta": 101.37, "gamma": 103.04}, "sites": [["Cs", "1a", 0, 0, 0], ["Y", "1a", 0.4626, 0.5637, 0.5373], ["Cu", "1a", 0.8654, 0.2859, 0.4264], ["Br", "1a", 0.0832, 0.5625, 0.2798], ["Br", "1a", 0.1886, 0.1837, 0.5779], ["Br", "1a", 0.4204, 0.7878, 0.8496], ["Br", "1a", 0.5522, 0.3438, 0.2133], ["Br", "1a", 0.6843, 0.9052, 0.3927], ["Br", "1a", 0.8035, 0.4414, 0.745]], "relaxed_in": "r²SCAN+rVV10", "before_relaxation": {"source": "a calculated one from the Alexandria database", "space_group": "P1", "cell": {"a": 6.893, "b": 7.048, "c": 8.041, "alpha": 92.63, "beta": 95.9, "gamma": 112.82}, "sites": [["Cs", "1a", 0, 0, 0], ["Y", "1a", 0.3887, 0.6558, 0.5109], ["Cu", "1a", 0.7605, 0.339, 0.4627], ["Br", "1a", 0.0436, 0.5955, 0.2721], ["Br", "1a", 0.0672, 0.3202, 0.639], ["Br", "1a", 0.431, 0.9275, 0.7749], ["Br", "1a", 0.4717, 0.3784, 0.28], ["Br", "1a", 0.6543, 0.9764, 0.3333], ["Br", "1a", 0.6974, 0.5461, 0.6948]]}}, "values": {"formation_energy_eV_per_atom": -1.529, "energy_above_hull_meV_per_atom": 57, "cohesive_energy_eV_per_atom": 3.54, "band_gap_eV": 0.74, "gap_is_direct": false, "least_direct_gap_eV": 0.84, "density_g_per_cm3": 4.29, "volume_Å3_per_atom": 32.93, "magnetic_order": "ferromagnetic", "kind_of_order_is_decided_in_this_method": false, "net_moment_μB_per_formula_unit": 1.0, "dimensions_of_bonding": 3, "is_polar": true, "nearest_neighbours_Å": {"Cu–Br": 2.44, "Y–Br": 2.68, "Cs–Br": 3.64}, "neighbours": {"Cs": "11 Br at 3.64 to 4.34 Å and 1 Cu at 3.82 Å [1 more Br at 4.56 Å]", "Y": "6 Br at 2.68 to 2.87 Å [YBr₆ octahedron, angles 76 to 100°]", "Cu": "5 Br at 2.44 to 2.57 Å [CuBr₅ square pyramid]", "Br1, Br2 and Br6": "1 Cu at 2.47 to 2.57 Å, 1 Y at 2.76 to 2.82 Å and 2 Cs at 3.64 to 4.06 Å", "Br3": "1 Y at 2.68 Å and 2 Cs at 3.70 and 3.71 Å", "Br4": "1 Cu at 2.44 Å, 1 Y at 2.87 Å and 1 Cs at 3.82 Å", "Br5": "1 Cu at 2.51 Å, 1 Y at 2.78 Å and 2 Cs at 3.81 and 4.34 Å"}, "shortest_distances_of_other_pairs_Å": {"Y–Cu": 3.75}, "lowest_mixture_of_other_formulas": [{"formula": "Cs3Y2Br9", "space_group": "R-3c", "share_of_atoms": 0.389, "formation_energy_eV_per_atom": -2.172, "structure_is_from": "the Materials Project"}, {"formula": "CuBr2", "space_group": "C2/m", "share_of_atoms": 0.333, "formation_energy_eV_per_atom": -0.422, "structure_is_from": "the Materials Project"}, {"formula": "CsY2Br7", "space_group": "Pnma", "share_of_atoms": 0.278, "formation_energy_eV_per_atom": -2.16, "structure_is_by_analogy": true}], "energy_above_that_mixture_meV_per_atom": 57}, "notes_on_the_results": {"notes": ["DFT reaches this structure both by itself and after a learned potential has taken the relaxation's first steps. No distortion of lower symmetry was looked for, except any that an order of spins or orbitals brings, so the crystal may be unstable against one.", "Another state ties with parallel spins, which are shown by convention.", "The lowest orders that were compared lie within 1 meV per magnetic atom of each other, so in this method the crystal would order only below about 10 K, if at all, unless other pairs of spins couple more strongly.", "The crystal's relaxation moved far from the starting structure.", "Through its 6 Br, Y shares edges with 2 Cu, and a corner with 1 Cu. Through its 5 Br, Cu shares edges with 2 Y, and a corner with 1 Y. That count leaves out Cs.", "The magnetic order is undecided, since the lowest states are too close to rank with confidence.", "The band gap is indirect, from Γ to the zone-boundary point k = (0.5, −0.5, 0). Both edges of the gap belong to the minority spin. The least direct gap within one spin lies at Γ. Here k is in the reciprocal axes of the conventional cell."], "on_the_method": {"known_error": "On compounds with a large volume per atom in our tests, it missed measured formation enthalpies by 0.06 eV per atom and volumes by 1.7% on average. Its competing phases and elements may have used any of our builds. Put on one zero, their energies agreed within 0.13 meV per atom in nine of ten, but about one magnetic run in fifty ended in another state."}}, "run_times": {"relaxation_and_ground_state": ["The learned potential PET-MAD, first guess at the structure, which DFT may not use (9 atoms): 13 s on 4 vCPUs (AMD EPYC).", "r²SCAN+rVV10 single point, 25 runs (spin-polarised): from 7 s (9 atoms, 72 k-points, light settings) to 57 s (18 atoms, 72 k-points) on 16 vCPUs, summing to 11 min.", "r²SCAN+rVV10 single point (9 atoms, 72 k-points, light settings): 25 s on 4 vCPUs (Intel Xeon).", "r²SCAN+rVV10 relaxation, 4 runs (9 atoms, spin-polarised): from 9 s (36 k-points, 2 steps) to 72 s (60 k-points, 13 steps) on 16 vCPUs, summing to 2.3 min.", "r²SCAN+rVV10 single point with band energies, 2 runs (9 atoms, 144 k-points, spin-polarised): 38 s (bands at 29 k-points) and 48 s (bands at 199 k-points) on 16 vCPUs (Intel Xeon).", "Together these used 3.9 vCPU-hours."]}}